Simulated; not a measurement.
{"property": "formation energy and charge levels of a defect in a 2D semiconductor or insulator", "host": "monolayer h-BN (honeycomb)", "formula": "BN", "defect": "an adatom of K", "symbol": "K_ad", "series": ["Adatoms on monolayer h-BN, with what is put in changing", "Monolayers with K as an adatom, with the host changing"], "method": "Plane-wave PAW DFT in our DFT code, on a free-standing monolayer that repeats only in its plane, with no symmetry and no vibrations. r²SCAN+rVV10 made 62 rough relaxations in a cell of 50 sites at one k-point, from different sites, remade bonds, random moves and net spins, and from the lowest neutral shapes among 120 relaxations in the learned potential PET-MAD and in another. r²SCAN+rVV10 relaxed the lowest few at each charge in the main cell of 162 sites at Γ, and HSE06, which has no dispersion here, relaxed the lowest few of those, and each charge's shape at the next. r²SCAN+rVV10 also tried HSE06's lowest. rev-vdW-DF2 relaxed only r²SCAN+rVV10's lowest, or failing that HSE06's. Each of these three functionals has its own lattice, which is held. Forces were brought under 0.025 eV/Å. The charges from −2 to +2 were tried. The screened hybrid is a single point on HSE06's structure. It is r²SCAN with a share of exact exchange that follows the sheet's calculated screening, from 18% at short range to 100% at long range. Spin–orbit coupling is only in the values that name it, which are single points with any moment along the normal. Each listed charge's lowest state in the main cell was tested by our DFT code's search for lower electronic states. A charged cell is corrected to a lone defect by our own form of the dielectric-slab correction (after Komsa and others, Phys. Rev. X 4, 031044), with r²SCAN+rVV10's static polarisabilities and the far atoms' potentials.", "lab_check_and_known_error": "This kind missed its lab check for levels, sites and ionisation energies, and passed it for the type of doping. The levels were measured by tunnelling in Mo and W dichalcogenides on substrates, while these sheets are free, and are themselves uncertain by 0.1 to 0.35 eV. With spin–orbit shifts added, HSE06's one-electron levels missed 21 measured depths by 0.30 eV on average (14% of the gap, against a mark of 10%), mostly by being shallower, and ordered 87% of clearly different pairs rightly. Its charge transition levels missed 12 by 0.29 eV (15%), the screened hybrid's by 0.27 (14%), and both ordered only 55% rightly. HSE06 had the measured type of doping in 24 of 26 cases, and the site, shape or spin in 10 of 14, some of them measured on thicker crystals, and two hosts' ionisation energies missed by 3% on average. Before doubtful measurements were set aside those were 25 of 29, 10 of 15 and, for three hosts, 6%. No formation energy was checked against a measurement. In r²SCAN+rVV10, and mostly in Mo and W dichalcogenides, a cell about twice as large moved formation energies and levels by 0.02 eV on average (under 1% of the mean energy or gap), though a shallow carrier's can move by 0.2. In that functional VASP repeated 49 formation energies to 0.02 eV on average (0.7% of their mean size), and 99 levels to under 0.01 eV (0.3% of the gap). In 59 cases from across this kind, a search with three times the starts found an HSE06 state that was over 0.1 eV lower (4% of a typical gap) at 10 of 195 charges, by up to 0.85 eV, though at none in a Mo or W dichalcogenide.", "definitions": "A defect counts as named while its guests stay near their sites and no other atom leaves its own by most of a bond. Other defects of the same atoms, such as swaps, weren't searched in full. Charge transition levels are thermodynamic, between the lowest shapes and spins found at each charge, and include the weakly screened energy of charging a sheet in vacuum. Of the band gaps, only the screened hybrid's and G₀W₀'s have that energy too, so a level just beyond another method's edge (a negative depth) can be inside a free sheet's gap. The screened hybrid's depths can be a few tenths of an eV too large, as its gap is mostly wider than G₀W₀'s and lacks spin–orbit coupling. A substrate or a dielectric would narrow the gap, and make donors and acceptors shallower. A carrier spreads over the cell if its mean weight on the outer half of the atoms is over 60% of that on all. A charge that is only such a carrier isn't counted, and a method that doesn't hold a charge has no value for its levels. A defect that is positive at mid-gap acts as a donor, and one that is negative as an acceptor, while a neutral one may still be a deep trap. There two charges are given where a level lies within 0.1 eV, and a neutral defect's spread carrier counts as given up. The screening length is 2π times the in-plane polarisability. One-electron levels are Kohn–Sham eigenvalues above that method's valence band, aligned by the far atoms with no charge correction. They're among the ten bands on either side of the last filled one, less those that spread over the cell. Without spin or spin–orbit coupling each holds two electrons. HSE06's solid reservoirs have r²SCAN+rVV10's cells, which are scaled to its own minimum unless they hold layers, chains or molecules. In a limit that is rich in one of the host's elements, the monolayer sets the other's, and no further compound is considered. A method in which the monolayer is unstable against its elements has no such limits. Heights count from the bent sheet, and nearest atoms are in Å from the defect's middle, with z along the normal. Moments are Hirshfeld's. A small v is a vacancy.", "notes": ["The bottom of this sheet's conduction band is a weakly bound state near the vacuum level, so depths from it are less sure.", "K_ad(0) has its shortest bond at 3.52 Å in r²SCAN+rVV10, which has dispersion, against HSE06's 4.62.", "At the charge +2 a relaxation of the main cell gave no result in r²SCAN+rVV10, so a state or a level may be missing.", "At the charge -1 an atom drifted away from the sheet in at least one method, so the levels and the stable charges leave it out.", "At the charge -2, r²SCAN+rVV10 didn't hold a further electron at the defect."], "host_values": {"lattice_constants_Å": {"HSE06": [2.495], "r²SCAN+rVV10": [2.499], "rev-vdW-DF2": [2.509]}, "bonds_in_HSE06_Å": {"B–N": [1.44]}, "band_gap_eV": {"HSE06": 5.67, "screened hybrid": 7.72, "r²SCAN+rVV10": 5.21, "rev-vdW-DF2": 4.36, "r²SCAN+rVV10 with spin–orbit coupling": 5.21, "G₀W₀ from r²SCAN, on HSE06's structure": 7.34}, "valence_band_from_the_vacuum_eV": {"HSE06": -6.57, "screened hybrid": -7.85, "r²SCAN+rVV10": -6.04, "rev-vdW-DF2": -5.97, "r²SCAN+rVV10 with spin–orbit coupling": -6.04}, "static_screening_length_in_r²SCAN+rVV10_Å": 8.6, "formation_energy_eV_per_formula_unit": {"HSE06": -2.67, "r²SCAN+rVV10": -2.69, "rev-vdW-DF2": -2.55}}, "formation_energy_when_neutral_eV": {"caution": "Some of these results are doubtful; see the notes after them.", "from bcc K": {"HSE06": 0.83, "r²SCAN+rVV10": 0.73, "rev-vdW-DF2": 0.63}, "notes_on_the_results": {"caution": ["In HSE06 electrons reach far into the cell's vacuum, so that state may not be bound."]}}, "energy_released_as_the_free_neutral_atom_joins_the_sheet_eV": {"HSE06": 0.01, "r²SCAN+rVV10": 0.18, "rev-vdW-DF2": 0.19}, "charge_with_the_Fermi_level_at_mid_gap": {"HSE06": "+1", "screened hybrid": "+1", "r²SCAN+rVV10": "+1", "rev-vdW-DF2": "+1"}, "charges_stable_within_the_gap": {"HSE06": [1, 0], "screened hybrid": [1, 0]}, "charge_transition_levels": [{"transition": "(+1/0)", "caution": "Some of these results are doubtful; see the notes after them.", "from_the_vacuum_eV": {"HSE06": -3.34, "screened hybrid": -3.29, "r²SCAN+rVV10": -3.23, "rev-vdW-DF2": -3.6, "r²SCAN+rVV10 with spin–orbit coupling": -3.23}, "above_the_valence_band_eV": {"HSE06": 3.22, "screened hybrid": 4.55, "r²SCAN+rVV10": 2.81, "rev-vdW-DF2": 2.37, "r²SCAN+rVV10 with spin–orbit coupling": 2.81}, "below_the_conduction_band_eV": {"HSE06": 2.44, "screened hybrid": 3.17, "r²SCAN+rVV10": 2.39, "rev-vdW-DF2": 1.99, "r²SCAN+rVV10 with spin–orbit coupling": 2.39}, "notes_on_the_results": {"caution": ["In HSE06 electrons reach far into the cell's vacuum, so that state may not be bound."]}}], "agreement_of_the_methods": "HSE06, r²SCAN+rVV10 and rev-vdW-DF2 agree on the sign of the formation energy from the elements, and span 0.20 eV, or 24% of the largest. HSE06, screened hybrid, r²SCAN+rVV10 and rev-vdW-DF2 agree on its charge at mid-gap. From the vacuum, the 4 functionals' (+1/0) levels span 0.37 eV, or 7% of HSE06's gap.", "states": [{"charge": 1, "method": "HSE06", "net_spin_μB": 0, "structure": "One K lies 2.75 Å from the sheet's middle plane, in a hollow, with 3 N at 3.06 Å and 3 B at 3.12 (×2) and 3.13 Å. The sheet bends by 0.1 Å across the cell.", "Bader_charges_e": ["K +0.94"], "one_electron_levels_in_the_gap_eV": {"HSE06": ["4.05: empty, 72% on K, 15% on N, 13% on B", "5.42 (×2): empty, 64% on B, 25% on N, 11% on K", "5.53 (×2): empty, 36% on K, 33% on N, 31% on B"], "r²SCAN+rVV10 with spin–orbit coupling": ["3.93 (×2): empty", "4.66 (×4): empty", "5.02 (×2): empty", "5.13 (×4): empty", "5.18 (×4): empty"]}, "charge_correction_eV": 1.07, "nearest_atoms": ["K 0.00 0.00 2.87", "N 1.25 0.75 0.18", "N 0.00 -1.41 0.16", "N -1.25 0.75 0.16", "B 1.26 -0.70 0.11", "B 0.00 1.48 0.12", "B -1.26 -0.70 0.09"]}, {"charge": 0, "method": "HSE06", "net_spin_μB": 1, "structure": "One K lies 4.61 Å from the sheet's middle plane, with 1 N at 4.62 Å and 3 B at 4.76, 4.81 and 4.97 Å. No covalent bond's length joins the K to the sheet.", "largest_moments_μB": ["K 0.88"], "Bader_charges_e": ["K +0.07"], "one_electron_levels_in_the_gap_eV": {"HSE06": ["3.94: up, filled, 85% on K, 7% on B, 7% on N", "5.60 (×2): up, empty, 56% on K, 22% on B, 22% on N", "4.95: down, empty, 67% on K, 17% on N, 16% on B"], "r²SCAN+rVV10 with spin–orbit coupling": ["3.76: filled", "4.62: empty", "5.08 (×2): empty"]}, "nearest_atoms": ["K 0.00 0.00 4.61", "N 0.29 0.29 0.00", "B 0.29 -1.15 0.00", "B -0.95 1.01 0.00", "B 1.54 1.01 -0.01", "N -0.95 -1.87 0.01"]}], "run_times": ["r²SCAN+rVV10 single point in our DFT code (50 atoms): 9 s on 4 vCPUs (AMD EPYC).", "r²SCAN+rVV10 rough relaxations of the search, up to eight in turn, in our DFT code, 15 runs (51 atoms): 61 to 4,799 s each on 4 vCPUs (AMD EPYC, Intel Xeon).", "relaxations with a learned potential, and not DFT (51 atoms): 10 s on one shared H100.", "relaxations with the learned potential PET-MAD, and not DFT (51 atoms): 143 s on 16 vCPUs (AMD EPYC).", "r²SCAN+rVV10 single point in our DFT code, 5 runs (162 to 163 atoms): 28 to 83 s each on 16 vCPUs (AMD EPYC).", "r²SCAN+rVV10 relaxation in our DFT code, 7 runs (163 atoms): 100 to 2,123 s each on 16 vCPUs (AMD EPYC, Intel Xeon).", "HSE06 single point in our DFT code (162 atoms): 16 s on one H200.", "HSE06 relaxation in our DFT code (163 atoms): 15 s on one H100.", "HSE06 relaxation in our DFT code, 5 runs (163 atoms): 21 to 43 s each on one H200.", "HSE06 search for a lower electronic state in our DFT code, 2 runs (163 atoms): 30 to 35 s each on one H200.", "r²SCAN+rVV10 search for a lower electronic state in our DFT code, 3 runs (163 atoms): 88 to 233 s each on 16 vCPUs (AMD EPYC).", "screened hybrid single point in our DFT code (162 atoms): 33 s on one H200.", "screened hybrid single point with a search for a lower electronic state in our DFT code, 3 runs (163 atoms): 34 to 88 s each on one H200.", "rev-vdW-DF2 single point in our DFT code (162 atoms): 27 s on 16 vCPUs (AMD EPYC).", "rev-vdW-DF2 relaxation with a search for a lower electronic state in our DFT code, 3 runs (163 atoms): 52 to 521 s each on 16 vCPUs (AMD EPYC).", "r²SCAN+rVV10 spin–orbit single point in our DFT code (162 atoms): 14 s on one H200.", "r²SCAN+rVV10 spin–orbit single point with a search for a lower electronic state in our DFT code, 3 runs (163 atoms): 12 to 23 s each on one H200.", "HSE06 search for a lower electronic state in our DFT code (163 atoms): 33 s on one H100."]}